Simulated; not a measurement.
{"film": "amorphous In–Ga oxide (In:Ga = 3:1)", "defect": "an added water molecule", "series": "Water molecules in amorphous In–Ga oxide (In:Ga = 3:1), from site to site", "method": "Plane-wave PAW DFT in our DFT code, at the one k-point (¼, ¼, ¼) and at the film's own fixed lattice. r²SCAN found the structures, with the middle of a smooth cutoff at 330 eV in the searches and then at 540 eV. HSE06, DD-PBE0 and HISS are single points at those structures, at 510 eV. DD-PBE0 has 1/ε∞ = 0.255 of exact exchange, by the film's calculated ε∞, and HISS is a double range-separated hybrid. An even number of electrons was relaxed without spin, and then tested for a lower magnetic state in r²SCAN, but not in the hybrids. \"HSE06, relaxed\" is no single point, but has each structure converged again in HSE06. At each charge DFT relaxed starting structures about the site. Where a first round of those gave a form of the wanted sort, with an even number of electrons, a learned potential proposed more. The lowest form of that sort was taken, which needn't be the lowest in the cell. Where hops were searched, it then settled, step by step, into any lower minimum that it reaches with its charge kept, either over less than 0.2 eV or, if that minimum is no hop away, by a way no higher than its lowest hop. The film wasn't annealed about it. Only the neutral molecule was searched, whole or split into two hydroxyls. For those, each H in turn was also tried on every O within 6 Å of the chosen one, so they needn't be neighbours. The first starts lay within about 3.5 Å of the chosen O, and were followed wherever they relaxed to. No dispersion correction was added, which would lower a molecule's energy in the film. Its turning and rattling are treated as harmonic vibrations, which is crude in a wide void. A formation energy counts from the free molecule at rest. The edges are from a 2×2×2 mesh through Γ. Electrons that spread over more than a quarter of the atoms are the band's, and give no value. Atoms' charges and spins, lengths and harmonic wavenumbers are r²SCAN's, the last with all but the defect's own atoms held. A free energy adds the ideal gases, those atoms' modes and an O₂'s spin states, less the chosen O's three modes for each O of the film that those atoms include or replace, and no other change in the film's vibrations or edges. To see whether the glass itself had relaxed, each of r²SCAN's forms was undone and relaxed, which can miss a gain. A form one hop away wasn't, and may include one. It's the end of a hop that was recorded, and others may end lower. In, Ga and Zn count as bonded to O, F or N within 2.65, 2.35 and 2.5 Å, and to Cl within 0.35 more. Two anions are bonded within 2.1 Å, or 2.3 with Cl. A metal's count of O leaves out an added O₂. Its bond to O is broken or made if it passes that length by 0.15 Å on both sides. Coordinates are in Å from the middle of the defect's anions, or from the O that has most of a lone hole, as are a form's distances to the chosen site and to other forms. The film's change leaves out any atom that is added or taken out, with its bonds.", "film's_making": "The film is modelled by 8 cubic, periodic and stoichiometric cells of 180 atoms, with no surface and no hydrogen of their own. A learned potential cooled each from a melt, at 10 K/ps from 1,900 to 700 K, at no pressure. r²SCAN relaxed the cells to zero pressure, though a cube keeps a shear stress of about 1 GPa, and aged them: it put a vacancy (neutral, and +2) or a proton at each O, or a hydride beside each metal atom, relaxed, undid that and relaxed again, and kept any form that was over 0.04 eV lower with no O–O or metal–metal bond. A wider search can still find lower ones. A sputtered or ALD film isn't made so, and its structure may differ.", "known_errors": "At 30 sites of ten such defects in three compositions, r²SCAN's search was repeated with up to twice the starts and other random shakes. Of their 55 forms, 51 kept their energy within 0.05 eV. The other four differed by 0.3 to 0.5 eV (20 to 35% of r²SCAN's mean gap), two each way, so a search can miss a lower form. In cells four times as large, relaxed again in r²SCAN at the lower cutoff and with no new search, 55 formation energies moved by 0.13 eV, and 39 levels by 0.12 (root mean squares; both about 9% of that gap). Those of charged added O, of two holes and of two trapped electrons moved by up to 0.5. At the same structures, 16 r²SCAN levels differed in VASP by 0.04 eV, and 47 formation energies by 0.08 (root mean squares; 3 and 6% of that gap).", "lab_check": "No energy or level of this defect in an amorphous film was compared with a measurement, so those and their trends with composition are unchecked. In crystals, the enthalpies of making Zn(OH)₂, GaOOH and In(OH)₃ from their metals' oxides and water vapour were compared with measured ones, at 298 K and with r²SCAN's harmonic modes. HSE06's were 20% off (0.14 eV for each H₂O; a root mean square), within our bar of 0.2 eV, DD-PBE0's 19%, HISS's 18% and r²SCAN's 6%. HSE06's changes between metals were off by 97% of the measured changes (0.2 eV), which misses our bar of 50%, mostly as it binds GaOOH's water too weakly. The other hybrids' were about as far off, and r²SCAN's by 25%.", "cell": {"atoms": "In54 Ga18 O108", "side_Å": 13.26, "film's_density_g/cm³": 6.51}, "site": "cell 4, site 83, an O that was chosen beside its cell's widest void", "cell's_gap_eV": {"r²SCAN": 1.29, "HSE06": 2.25, "DD-PBE0": 2.99, "HISS": 3.19, "HSE06, relaxed": 2.3}, "charges": [{"charge": "0", "starting_structures": "175", "it_is": "two hydroxyls", "its_anions": [{"atom": "O", "its_metals_(and_how_many_O_each_has)": "In at 2.08 Å (5 O), In at 2.18 Å (5 O)", "Bader_charge_e": -1.27}, {"atom": "O", "its_metals_(and_how_many_O_each_has)": "Ga at 2.02 Å (5 O), In at 2.11 Å (5 O)", "Bader_charge_e": -1.27}], "hydrogen": [{"nearest_O_Å": 0.976, "next_O_Å": 1.93, "between_those_O_Å": 2.87, "nearest_O's_metals": "Ga at 2.02 Å (5 O), In at 2.11 Å (5 O)", "other_H_Å": 3.774, "Bader_charge_e": 0.61}, {"nearest_O_Å": 0.981, "next_O_Å": 1.76, "between_those_O_Å": 2.7, "nearest_O's_metals": "In at 2.08 Å (5 O), In at 2.18 Å (5 O)", "other_H_Å": 3.774, "Bader_charge_e": 0.61}], "from_the_chosen_site_Å": 0.79, "film's_change": {"furthest_move": "O by 0.64 Å", "move_over_0.5_Å": "1 O and 1 Ga", "bonds_broken": "1 Ga–O", "bonds_made": "1 Ga–O"}, "its_own_atoms'_wavenumbers_cm⁻¹": [3517, 3394, 992, 939, 910, 793, 520, 447, 406, 365, 252, 239], "formation_energy_eV": {"r²SCAN": -0.88, "HSE06": -0.54, "DD-PBE0": -0.56, "HISS": -0.65, "HSE06, relaxed": -0.55}, "to_add_for_a_free_energy_eV": {"against": "0.01 bar of H₂O", "100 °C": 0.87}, "lowest_form_of_the_other_sort": {"it_is": "a whole molecule", "its_anions": [{"atom": "O", "its_metals_(and_how_many_O_each_has)": "In at 2.36 Å (6 O), In at 2.38 Å (5 O)", "Bader_charge_e": -1.26}], "hydrogen": [{"nearest_O_Å": 0.987, "next_O_Å": 1.93, "between_those_O_Å": 2.86, "nearest_O's_metals": "In at 2.36 Å (6 O), In at 2.38 Å (5 O)", "other_H_Å": 1.54, "Bader_charge_e": 0.6}, {"nearest_O_Å": 1.044, "next_O_Å": 1.44, "between_those_O_Å": 2.46, "nearest_O's_metals": "In at 2.36 Å (6 O), In at 2.38 Å (5 O)", "other_H_Å": 1.54, "Bader_charge_e": 0.63}], "from_the_chosen_site_Å": 3.12, "film's_change": {"furthest_move": "O by 0.31 Å"}, "atoms_within_3.5_Å_xyz": "O 0.00 0.00 0.00; H -0.86 -0.48 0.11; H -0.27 0.90 0.45; In 1.27 -0.77 1.83; In 0.01 0.56 -2.31; O -0.99 1.94 1.15; O -1.74 1.35 -1.56; O 0.89 -2.48 0.58; O 2.63 0.46 0.88; O -0.63 -0.84 2.63; O -2.77 -0.61 0.37; O -0.11 -1.54 -2.46; O 1.93 1.02 -2.17; In -2.13 0.57 2.39; In -0.34 -3.10 -1.00; Ga -1.69 2.81 -0.35; In 3.22 -0.21 -0.95; Ga -3.13 0.16 -1.28", "its_own_atoms'_wavenumbers_cm⁻¹": [3334, 2318, 1659, 1262, 957, 758, 394, 339, 226], "formation_energy_eV": {"r²SCAN": -0.51, "HSE06": -0.16, "DD-PBE0": -0.18, "HISS": -0.28, "HSE06, relaxed": -0.15}, "to_add_for_a_free_energy_eV": {"against": "0.01 bar of H₂O", "100 °C": 0.86}}}], "two_hydroxyls_over_the_whole_molecule_eV": {"r²SCAN": -0.38, "HSE06": -0.38, "DD-PBE0": -0.38, "HISS": -0.37, "HSE06, relaxed": -0.41}, "note_on_the_runs": "A run of rough relaxations has up to four, with the time of all and the steps of the longest.", "run_times": ["rough r²SCAN relaxations of a search, in our DFT code, 46 runs (180 to 183 atoms): 110 to 3,343 s each on 4 vCPUs (AMD EPYC, Intel Xeon).", "relaxations with a learned potential, and not DFT (183 atoms): 7 s on one shared H100.", "r²SCAN relaxation and single point, in our DFT code, 2 runs (183 atoms): 228 to 284 s each on 8 vCPUs (AMD EPYC).", "single points in HSE06, DD-PBE0, HISS, with the search for lower states, in our DFT code, 2 runs (183 atoms): 45 to 47 s each on one H100.", "HSE06 relaxation and single point, in our DFT code, 2 runs (183 atoms): 27 to 31 s each on one H100.", "r²SCAN force constants by finite differences, in our DFT code, 3 runs (180 to 183 atoms): 496 to 886 s each on 8 vCPUs (AMD EPYC, Intel Xeon).", "the molecule H₂O in each method, with its modes, in our DFT code (3 atoms): 270 s on 8 vCPUs (AMD EPYC).", "rough r²SCAN relaxations of a search, in our DFT code (180 atoms): 8 s on one H200.", "r²SCAN relaxation and single point, in our DFT code (180 atoms): 12 s on one H200.", "single points in HSE06, DD-PBE0, HISS, with the search for lower states, in our DFT code (180 atoms): 41 s on one H200.", "HSE06 relaxation and single point, in our DFT code (180 atoms): 24 s on one H200.", "single points in r²SCAN, HSE06, DD-PBE0, HISS, with the search for lower states, in our DFT code (180 atoms): 150 s on one H200.", "single points in HSE06, with the search for lower states, in our DFT code (180 atoms): 41 s on one H200."]}